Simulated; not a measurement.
{"formula": "ThP4O12", "space_group": "P-1", "property": "spin–orbit splittings at the band edges", "method": {"name": "r²SCAN with spin–orbit coupling", "program": "dft", "known_error": "In our tests on 11 semiconductors with no atom heavier than tellurium, r²SCAN's split-off energies were typically 5% under the measured ones (in Carrier and Wei, arXiv:cond-mat/0403409), while its gaps are usually too narrow, and its spin splittings have had only one test against measurement (Sakano et al., arXiv:1205.3005)."}, "notes": ["The bands, and so the gap, were made self-consistent with spin–orbit coupling, with no atom moved.", "The crystal has an inversion, which with time reversal keeps every level twofold, so no band's spins are split.", "Coordinates of k are in the reciprocal axes of the conventional cell.", "The remaining notes are on the crystal's structure and ground state.", "The gap in r²SCAN is typically 20 to 30% too narrow, by our tests.", "With spin–orbit coupling a gap in r²SCAN is usually too narrow, so it needn't be nearer the real one than the gap without."], "caution": "The crystal's structure or ground state is in some doubt; see the notes after the results.", "structure": {"cell": {"a": 8.272, "b": 8.814, "c": 14.698, "alpha": 78.44, "beta": 74.81, "gamma": 62.29}, "sites": [["Th", "2i", 0.0926, 0.1609, 0.1098], ["Th", "2i", 0.3726, 0.3268, 0.3921], ["P", "2i", 0.1124, 0.3522, 0.6413], ["P", "2i", 0.1196, 0.0784, 0.3687], ["P", "2i", 0.2347, 0.7459, 0.4952], ["P", "2i", 0.2485, 0.0133, 0.7432], ["P", "2i", 0.2662, 0.7224, 0.0204], ["P", "2i", 0.303, 0.469, 0.7463], ["P", "2i", 0.3768, 0.3744, 0.1231], ["P", "2i", 0.3969, 0.134, 0.8671], ["O", "2i", 0.0742, 0.4979, 0.3468], ["O", "2i", 0.0904, 0.7917, 0.5936], ["O", "2i", 0.0924, 0.2011, 0.7173], ["O", "2i", 0.1343, 0.0668, 0.267], ["O", "2i", 0.1296, 0.5945, 0.8004], ["O", "2i", 0.1291, 0.9003, 0.4232], ["O", "2i", 0.1549, 0.9243, 0.8179], ["O", "2i", 0.1616, 0.6765, 0.9708], ["O", "2i", 0.1653, 0.8834, 0.0684], ["O", "2i", 0.2013, 0.2873, 0.5461], ["O", "2i", 0.2197, 0.3574, 0.1021], ["O", "2i", 0.2246, 0.1769, 0.9417], ["O", "2i", 0.2438, 0.5886, 0.4671], ["O", "2i", 0.2544, 0.1226, 0.3934], ["O", "2i", 0.2592, 0.3863, 0.6745], ["O", "2i", 0.3568, 0.5665, 0.096], ["O", "2i", 0.3578, 0.9284, 0.6544], ["O", "2i", 0.3844, 0.0541, 0.7825], ["O", "2i", 0.4098, 0.745, 0.5042], ["O", "2i", 0.4097, 0.3063, 0.8143], ["O", "2i", 0.4137, 0.3222, 0.2207], ["O", "2i", 0.421, 0.9806, 0.1052], ["O", "2i", 0.445, 0.5276, 0.6896], ["O", "2i", 0.4432, 0.7341, 0.9504]], "relaxed_in": "r²SCAN", "starting_structure": "a calculated one from the Materials Project"}, "values": {"r²SCAN_gap_without_the_coupling_eV": 6.05, "r²SCAN_gap_with_the_coupling_eV": 5.95, "valence_top_at": "near k = (0.04, −0.08, 0.13)", "conduction_bottom_at": "zone-boundary point k = (0.5, 0, 0.5)", "valence_spin_splitting_meV": 0, "valence_spin_splitting_coefficient_α_eV_Å": 0, "conduction_spin_splitting_meV": 0, "conduction_spin_splitting_coefficient_α_eV_Å": 0}, "ground_state": {"method": "r²SCAN", "program": "dft", "energy_above_hull_meV_per_atom": 0, "magnetic_order": "none"}, "notes_on_the_results": {"notes": ["Without the coupling, neither edge is a threefold level that lies clear of the other bands, so no split-off energy is given.", "The remaining notes are on the crystal's structure and ground state.", "The ground state's band edges weren't searched for again with spin–orbit coupling, so its gap with that may be too wide."]}, "run_times": {"this_property": ["r²SCAN+SOC single point with band energies (68 atoms, 12 k-points, with a search for the band edges over many further k-points): 97 s on 16 vCPUs (AMD EPYC)."]}}